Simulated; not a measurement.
{"formula": "VOF3", "space_group": "P2_12_12_1", "property": "spin–orbit splittings at the band edges", "method": {"name": "r²SCAN with spin–orbit coupling", "program": "dft", "known_error": "In our tests on 11 semiconductors with no atom heavier than tellurium, r²SCAN's split-off energies were typically 5% under the measured ones (in Carrier and Wei, arXiv:cond-mat/0403409), while its gaps are usually too narrow, and its spin splittings have had only one test against measurement (Sakano et al., arXiv:1205.3005)."}, "notes": ["The bands, and so the gap, were made self-consistent with spin–orbit coupling, with no atom moved.", "Coordinates of k are in the reciprocal axes of the conventional cell.", "The remaining notes are on the crystal's structure and ground state.", "In our tests on thirteen oxides of pentavalent V, the gap in r²SCAN was from 13% narrower than the measured one to 30% wider, and more often wider."], "caution": "The crystal's structure or ground state is in some doubt; see the notes after the results.", "values": {"r²SCAN_gap_without_the_coupling_eV": 3.58, "r²SCAN_gap_with_the_coupling_eV": 3.57, "valence_top_at": "Γ", "conduction_bottom_at": "near k = (0, 0.42, 0.17)", "valence_spin_splitting_meV": 0, "valence_spin_splitting_coefficient_α_eV_Å": "under 0.05", "conduction_spin_splitting_meV": 4}, "structure": {"cell": {"a": 5.52, "b": 4.733, "c": 8.937}, "sites": [["V", "4a", 0.1809, 0.1014, 0.1095], ["O", "4a", 0.1378, 0.7408, 0.4973], ["F", "4a", 0.0956, 0.3832, 0.2349], ["F", "4a", 0.1223, 1.0527, 0.7334], ["F", "4a", 0.1095, 0.7975, 0.011]], "relaxed_in": "r²SCAN+rVV10", "starting_structure": "a calculated one from the Materials Project"}, "ground_state": {"method": "r²SCAN+rVV10", "program": "dft", "energy_above_hull_meV_per_atom": 6, "magnetic_order": "none"}, "notes_on_the_results": {"notes": ["Without the coupling, neither edge is a threefold level that lies clear of the other bands, so no split-off energy is given.", "Spins at the valence edge: the band's two branches lie within 1 meV of each other. Near Γ they have no splitting that is linear in k, or one with a coefficient under 0.05 eV Å. The fit gives about 0.007, which is too small to be resolved here.", "Spins at the conduction edge: the band's two branches lie 3.7 meV apart. The edge lies 0.161 Å⁻¹ from the zone-boundary point k = (0, 0.5, 0), where time reversal makes them meet, and 12 meV lower than the band there. That is more than the splitting, so the edge has been moved by something else, and no linear coefficient describes it.", "The remaining notes are on the crystal's structure and ground state.", "The crystal's relaxation moved far from the starting structure.", "The crystal's strongest bonds, judged by their lengths, formed chains before its relaxation, and now form a three-dimensional network.", "The crystal lies 6 meV per atom above another structure of this formula, one from our own calculations in space group P2_1/c."]}, "run_times": {"this_property": ["r²SCAN single point, 2 runs (20 atoms): 11 s (48 k-points) and 21 s (180 k-points) on 4 vCPUs (AMD EPYC).", "r²SCAN single point with band energies (20 atoms, 48 k-points, bands at 71 k-points): 12 s on 16 vCPUs (AMD EPYC).", "r²SCAN single point with band energies, 2 runs (20 atoms, 48 k-points): 17 s (bands at 11 k-points) and 20 s (bands at 32 k-points) on 4 vCPUs (AMD EPYC).", "r²SCAN+SOC single point with band energies (20 atoms, 48 k-points, with a search for the band edges over many further k-points): 47 s on 16 vCPUs (AMD EPYC).", "Together these used 20 vCPU-minutes."]}}